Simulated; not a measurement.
{"formula": "BaBiO3", "space_group": "Fm-3m", "property": "surface energy and work function", "of": {"face": "(2 1 1)", "terminations": ["half a plane of BaBiO, with 2 O at 0.87 Å beneath it as cut", "half a plane of BaBiO, with 2 O at 0.87 Å beneath it as cut"]}, "method": {"name": "r²SCAN on a slab", "program": "dft", "known_error": "In our r²SCAN tests, work functions were 0.2 eV too low on average and up to 0.7 (37 faces of 16 crystals), and five elements' mean surface energies within 21% of measurement; compounds' are untested."}, "notes": ["The surface stress is rough: in our test on one face of a metal, it went from 0.8 to 1.9 N/m with the mesh and the thickness.", "The cut leaves half of one plane on each side, and a face that ends in a whole plane can have very different values.", "The slab's two sides end in the same planes, but their atoms may lie differently, so its energy and stress are their means, and any pair of numbers has one for each.", "The slab is bare and stoichiometric. A learned potential (PET-OMat) chose its cut and starting positions, from which r²SCAN relaxed it, with its middle held. A reconstruction may have been missed, and no other thickness was tried.", "The values leave out spin–orbit coupling."], "caution": "Some of these results are doubtful; see the notes after them.", "values": {"mean_surface_energy_J_per_m2": 0.74, "work_function_eV": [3.53, 3.74], "mean_tensile_surface_stress_averaged_over_directions_N_per_m": 1.0, "outer_atoms_move_out_from_slab_middle_A": [{"Ba": -0.35, "Bi": -0.11, "O": -0.25}, {"O": -0.25, "Ba": -0.28, "Bi": -0.15}]}, "structure": {"cell": {"a": 8.742}, "sites": [["Ba", "8c", 0.25, 0.25, 0.25], ["Bi", "4a", 0, 0, 0], ["Bi", "4b", 0.5, 0.5, 0.5], ["O", "24e", 0.2418, 0, 0]], "relaxed_in": "r²SCAN", "starting_structure": "a calculated one from the Materials Project", "slab": {"atoms": 60, "thickness_A": 10.7, "surface_cell": {"a": 6.18, "b": 15.14, "gamma": 90.0}}}, "ground_state": {"method": "r²SCAN", "program": "dft", "energy_above_hull_meV_per_atom": 21, "magnetic_order": "none"}, "notes_on_the_results": {"notes": ["Relaxed in a learned potential, the crystal itself gains a little by distorting, which may have lowered this surface energy by up to 0.07 J/m².", "The cut breaks 21.4 Ba–O (3.09 Å) and 8.5 Bi–O (2.11 to 2.26 Å) bonds per nm², for the two new faces together.", "Another cut of this face gives 0.73 J/m², as the mean of its two sides.", "Another cut of this face, which the learned potential puts about as low or lower, wasn't calculated to the end or failed a check.", "The remaining notes are on the crystal's structure and ground state.", "The crystal lies 21 meV per atom above another structure of this formula, a measured one (COD 2100570) in space group C2/m.", "The ground state's bands, in r²SCAN, touch or overlap only slightly, and that functional can close a real gap."]}, "run_times": {"this_property": ["The learned potential PET-OMat, first guess at the structure, which DFT may not use (10 atoms): 9 s on 4 vCPUs (AMD EPYC).", "The learned potential PET-OMat, screening and relaxations of candidate slabs, 2 runs (at most 112 atoms): 62 s (1 face) and 3.3 min (8 faces) on 16 vCPUs (AMD EPYC).", "r²SCAN relaxation in a fixed cell, 3 runs (60 atoms, 18 k-points, cell with vacuum): from 2.1 min (7 steps) to 3.0 min (9 steps) on 16 vCPUs (AMD EPYC), summing to 7.5 min.", "r²SCAN single point, 4 runs: from 62 s (10 atoms, 1,332 k-points) to 2.2 min (60 atoms, 36 k-points, cell with vacuum) on 16 vCPUs (AMD EPYC), summing to 7.5 min.", "Together these used 5.2 vCPU-hours.", "These runs were for 3 cuts of its faces together."]}}